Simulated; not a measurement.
{"formula": "Ag2MgSnS4", "space_group": "I-4", "property": "point defect", "of": {"defect": "interstitial H"}, "method": {"name": "HSE06 supercell at one k-point, with the atoms held where r²SCAN left them after a search in PBEsol, and corrected for its size", "program": "VASP 6.6.1, with our DFT code for the band gap and the permittivities, and pydefect 0.10.1 for the correction", "known_error": "This sort of defect wasn't checked systematically, but donors' levels deeper than 0.1 eV were 0.3 eV from measured ones on average, and anion vacancies' 0.5 eV."}, "notes": ["Charges from +1 to −1 were calculated, in a supercell of 48 atoms whose images lie 10.8 Å apart. There, at one mean-value k-point, away from Γ, VASP relaxed eleven defect structures with PBEsol, and then, with r²SCAN, the best at each charge that the defect held. A relaxation stops, often at its first step in the second functional, once it is predicted to gain under 4 meV more in the first or 8 meV in the second, and that gain is counted. One that runs out of steps may have up to 50 meV left. The size correction (after Kumagai and Oba) uses a static permittivity of 8.4.", "VASP then ran HSE06 on four of the defect's structures and on the perfect cell, with the atoms held. Those are the states that were stable in r²SCAN or might become so, and the hybrid hasn't tested any other charge. The valence-band top is the perfect cell's highest level, moved by r²SCAN's step from its k-point to the true top, and the gap of 1.9 eV is HSE06's by our DFT code. These values leave out spin–orbit coupling, which hardly changes the ground state's gap.", "Only its likeliest places were calculated, so a lower one may have been missed. Only the nearest neighbours are listed, so longer bonds may be left out.", "The remaining notes are on the crystal's structure and ground state.", "r²SCAN puts Cu's and Ag's filled d levels too high, so such a compound's gap is typically 0.6 to 1.1 eV too narrow, and can close."], "caution": "Some of these results are doubtful; see the notes after them.", "values": {"host_band_gap_eV": 1.93, "stable_charges": null, "transition_levels": [{"charges": "+1/-1", "above_valence_band_eV": null, "below_conduction_band_eV": null}]}, "structure": {"cell": {"a": 5.84, "c": 11.214}, "sites": [["Ag", "2a", 0, 0, 0], ["Ag", "2c", 0, 0.5, 0.25], ["Mg", "2b", 0, 0, 0.5], ["Sn", "2d", 0, 0.5, 0.75], ["S", "8g", 0.2306, 0.254, 0.6254]], "relaxed_in": "r²SCAN", "starting_structure": "a calculated one from the Alexandria database"}, "ground_state": {"method": "r²SCAN", "program": "our DFT code", "energy_above_hull_meV_per_atom": 5, "magnetic_order": "none"}, "notes_on_the_results": {"notes": ["As the Fermi level rises through the gap, the defect's charge seems to go from +1 to −1. (+1/−1) isn't settled: at a charge of 0, the study in r²SCAN, with self-interaction taken out, traps its electron, and the hybrid binds it less than that study does, and by under 0.6 eV if at all, on a structure from that study. Whatever that state's energy, the charges +1 and −1 cross 1.60 eV above the valence-band top and 0.33 eV below the conduction-band bottom, so the donor level is at least that deep. The charge of −1 may not be stable at all, since the state at a charge of 0 may lie lower.", "Counting from the valence-band top, the study from r²SCAN's energies, in the same gap, has (+1/−1) at 1.53 eV.", "At a charge of +1, it has 1 S at 1.35 Å, and one Ag atom has moved 0.8 Å away from it. At a charge of −1, it has 1 S at 1.34 Å, and one S atom has moved 1.0 Å towards it.", "These further numbers aren't settled. A state at a charge of 0 isn't counted, since a carrier is bound less than in r²SCAN with its self-interaction taken out. If it is counted, then by HSE06's own states, at +1, 0 and −1, (+1/0) lies 0.02 eV inside the conduction band."]}, "run_times": {"this_property": ["Our DFT code, r²SCAN single point (8 atoms, 4×4×4 k-mesh): 9 s on 4 vCPUs (Intel Xeon).", "Our DFT code, HSE06 single point (8 atoms, 75 k-points): 37 s on 16 vCPUs (AMD EPYC).", "Our DFT code, r²SCAN single point with band energies (8 atoms, 5×5×5 k-mesh, bands at 4 k-points): 8 s on 4 vCPUs (AMD EPYC).", "Our DFT code, r²SCAN DFPT Γ-point phonons, permittivity and Born charges with their ground state (8 atoms, 128 k-points, further k-points of its own for the field's response): 54 s on 16 vCPUs (AMD EPYC).", "pydefect, finite-size charge corrections, 17 runs: 2 to 4 s each on 4 vCPUs (AMD EPYC), summing to 51 s.", "Its runs, timed or not, include those on the perfect crystal, and the semilocal search for the defect's structures."]}}